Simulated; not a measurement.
{"formula": "Fr2NaScI6", "space_group": "Fm-3m", "property": "refractive index and optical absorption", "method": {"name": "r²SCAN+rVV10 by independent particles, moved to HSE06's gap, without excitons, local fields, phonons or spin–orbit coupling", "program": "dft", "known_error": "In our tests on 54 crystals with direct gaps over 1.2 eV, it missed the refractive index measured below the gap by 3% on average, while Abbe numbers were about a quarter too high, and absorption near the edge was often only half the measured."}, "notes": ["If p, d or f levels of I form a band edge, spin–orbit coupling mixes them, which can brighten a weak or forbidden transition, though not one that parity forbids.", "The onsets share the error of HSE06's gap. In our tests on 150 semiconductors to which it gave 1 to 4 eV, HSE06 missed the measured gap by 0.3 eV on average, and was up to about 1 eV too narrow in ionic ones.", "The remaining notes are on the crystal's structure and ground state.", "Nearly all the compounds of Fr from which the hull is built are copies of like elements' compounds, so a missing competing phase is likelier than usual.", "The gap of a halide in r²SCAN+rVV10 is typically 25 to 35% too narrow, by our tests.", "With spin–orbit coupling a gap in r²SCAN+rVV10 is usually too narrow, so it needn't be nearer the real one than the gap without."], "caution": "Some of these results are doubtful; see the notes after them.", "values": {"refractive_index_at_long_wavelengths": 1.96, "electronic_permittivity": 3.86, "refractive_index_at_589_nm": 2.05, "abbe_number": 15, "onset_of_direct_absorption_at_1_per_μm_eV": 3.54, "onset_above_band_gap_eV": 0.16, "onset_of_direct_absorption_at_10_per_μm_eV": 3.75, "direct_absorption_at_589_nm_per_μm": 0, "efficiency_of_an_ideal_solar_cell_0.5_μm_thick_by_direct_absorption_percent": 1.2}, "structure": {"cell": {"a": 11.915}, "sites": [["Fr", "8c", 0.25, 0.25, 0.25], ["Na", "4a", 0, 0, 0], ["Sc", "4b", 0.5, 0.5, 0.5], ["I", "24e", 0.2588, 0, 0]], "relaxed_in": "r²SCAN+rVV10", "starting_structure": "a guess, made by putting other elements into another crystal's structure, with its cell estimated from like compounds, by learned potentials and a fit to DFT's volumes"}, "ground_state": {"method": "r²SCAN+rVV10", "program": "dft", "energy_above_hull_meV_per_atom": 9, "magnetic_order": "none"}, "notes_on_the_results": {"notes": ["Every transition is moved up by 0.82 eV, which makes the least direct gap 3.40 eV, as in HSE06. That is also its band gap, to within 0.02 eV.", "The transition across r²SCAN+rVV10's least direct gap, at X, is forbidden or nearly so: its Kane energy 2|p|²/m is under 0.01 eV. The first transition at that point whose mean Kane energy is 1 eV or more lies 0.52 eV higher.", "Up to 10 eV, the mean ε₂, smoothed by 0.1 eV, has peaks of 4.2 at 3.9 eV, 2.4 at 4.9 eV, 3.4 at 6.4 eV and 5.5 at 8.4 eV.", "Spin–orbit coupling, which is left out, narrows the least direct gap by 0.21 eV, and may move the onsets by as much."]}, "run_times": {"this_property": ["HSE06 single point with band energies (10 atoms, 3×3×3 k-mesh, bands at 3 k-points): 13 s on 32 vCPUs (AMD EPYC).", "r²SCAN+rVV10 single point with independent-particle optics, 2 runs (10 atoms, 4×4×4 k-mesh): 33 s (1 k-point for the optics, 33 empty bands) and 2.5 min (76 empty bands, k·p interpolation between the k-points) on 4 vCPUs.", "Together these used 19 vCPU-minutes."]}}